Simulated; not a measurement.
{"formula": "Co(BF4)2", "space_group": "C2/c", "property": "lattice thermal conductivity", "of": {"temperature_K": 300}, "method": {"name": "the phonons' Boltzmann equation with three-phonon, four-phonon and isotope scattering but none by spins, and wave-like tunnelling between branches, on forces from r²SCAN+U+rVV10", "program": "The DFT code, phono3py 4.13 and FourPhonon 1.3, with our own scripts for the force constants", "known_error": "Our test against measurement left out runs that failed such a check."}, "notes": ["The crystal is taken as perfectly ordered, and any mixing of its elements on one kind of site, as in a solid solution, would usually lower the conductivity, and greatly if their masses differ widely.", "The forces are those of the ferromagnetic state that was calculated, at 0 K. Heat that the spins carry is left out, and so is their scattering of phonons. That scattering would lower the lattice's part, above all where the spins are disordered. In our test at 300 K, MnF₂, MnO and MnTe, and NiO and Fe₂O₃ with a U, came out at 0.7 to 1.4 times their measured conductivities, but Cr₂O₃ at 3.4 times.", "An element's sites are numbered in the order in which the structure lists them.", "Wavevectors q are in the reciprocal axes of the conventional cell.", "The remaining notes are on the crystal's structure and ground state.", "In our tests on five chlorides and bromides, the gap in r²SCAN with a U was up to 1.5 eV too narrow. We have tested no fluoride, whose gap may be several eV too narrow.", "r²SCAN+U+rVV10 can choose the wrong magnetic order, or give one to a crystal that really has none."], "caution": "Some of these results are doubtful; see the notes after them.", "values": {"conductivity_W_per_m_K": null}, "structure": {"cell": {"a": 12.194, "b": 6.356, "c": 8.744, "beta": 132.51}, "sites": [["Co", "4e", 0, 0.0322, 0.25], ["B", "8f", 0.0896, 0.2585, 0.0351], ["F", "8f", 0.0599, 0.2053, 0.6436], ["F", "8f", 0.1064, 0.2345, 0.2125], ["F", "8f", 0.1303, 0.451, 0.0272], ["F", "8f", 0.1713, 0.0948, 0.0366]], "relaxed_in": "r²SCAN+U+rVV10 (U = 2.3 eV on Co)", "starting_structure": "a calculated one from the Alexandria database"}, "ground_state": {"method": "r²SCAN+U+rVV10", "program": "dft", "energy_above_hull_meV_per_atom": 11, "magnetic_order": "ferromagnetic", "kind_of_order_is_decided_in_this_method": false}, "notes_on_the_results": {"notes": ["The conductivity isn't settled, since much of the heat would pass by tunnelling between modes, which this method overestimates in a crystal of weakly bound layers, chains or molecules.", "The solution itself came to 0.95 W/(m K), as a mean over directions. That and the figures below may be far off, and count as no values. The force constants were fitted to the forces in 70 randomly displaced supercells, with Born charges found by perturbation theory with PBEsol+U, on the crystal as relaxed in that, with a U of 3.32 eV on Co.", "By direction, the solution came to 1.10 W/(m K) along a, 0.80 along b and 1.38 along c, and its principal values are 0.65, 0.80 and 1.39. The lowest lies 9° from the normal to b and c. The lowest isn't settled, since much of it is tunnelling between modes, which this method overestimates across weakly bound layers or chains. The middle principal value, 0.80, may be too high, since 36% of it is tunnelling between modes, which this method overestimates across weakly bound chains or molecules.", "The heat capacity is 2.50 MJ/(m³ K). In displacements as large as classical thermal motion's, the cubic forces are 15% of the harmonic ones. The strongest bonds set that figure, which says little of a loosely held atom. Over all the modes, most of which carry little heat, the phonons' widths are on average 6.3% of their frequencies, and would be 3.1% without four-phonon scattering. Four-phonon collisions make 26% of the scattering of those that carry the heat.", "Half of the heat is carried by phonons below 36 cm⁻¹, and nine tenths below 244, in a spectrum that reaches 1334 and whose widest gap runs from 585 to 752. Half is carried by free paths of over 6.5 nm, in modes that hold 1.1% of the heat capacity. Half is carried by phonons that are faster than 1.8 km/s, and half by those that live longer than 3.5 ps. These medians follow whichever modes still carry the heat, so more scattering can raise them.", "By frequency, in steps of 50 cm⁻¹ from zero, the shares of the heat are 67, 16, 2, 4, 1, 5 and 0%, with 5% above 350. By branch, counted from the lowest at each wavevector, the first 6 carry 21, 31, 21, 3, 3 and 2%, and the other 60 together 20%.", "These are the 8 modes with the largest shares of the heat on this mesh of 350 wavevectors, each with its number of equivalent wavevectors, its frequency, speed and lifetime, and their joint share: branch 2 at q = (1/5, 0, 0), ×2, 15 cm⁻¹, 2.8 km/s, 18 ps, 3.6%; branch 3 at q = (1/5, 0, −1/5), ×2, 30 cm⁻¹, 3.9 km/s, 7.1 ps, 2.9%; branch 3 at q = (1/5, 1/7, −1/5), ×4, 35 cm⁻¹, 3.3 km/s, 4.5 ps, 2.2%; branch 2 at q = (0, 0, 1/5), ×2, 22 cm⁻¹, 2.9 km/s, 11 ps, 2.1%; branch 2 at q = (1/5, 1/7, −1/5), ×4, 20 cm⁻¹, 2.0 km/s, 10 ps, 1.9%; branch 3 at q = (0, 1/7, 0), ×2, 20 cm⁻¹, 2.6 km/s, 11 ps, 1.9%; branch 2 at q = (1/5, 1/7, 0), ×4, 21 cm⁻¹, 2.1 km/s, 9.2 ps, 1.8%; branch 2 at q = (0, 1/7, 0), ×2, 15 cm⁻¹, 2.0 km/s, 18 ps, 1.8%. The modes nearest Γ also stand for the longer waves that the mesh misses, so their shares, and those of the lowest frequencies, depend on the mesh. The four-phonon rates are sampled at random, so the lifetime and share of a mode that is scattered mostly that way can be far off.", "It would be 33% higher without four-phonon scattering, 1% higher with one isotope of each element, and the same by relaxation times, which treat every collision as resisting the flow. Tunnelling between modes gives 30% of it, or 0.29 W/(m K), which is left out of the shares of the heat above. Our own correction for the longest sound waves, which phono3py's mesh samples poorly, gives 10% of the conductivity. In grains of 100 nm, whose walls scatter every phonon, it is 0.88 W/(m K), or 93% as much. That includes 0.29 W/(m K) of tunnelling, which was calculated again with the walls' scattering added to the modes' widths. Of the heat in those grains, tunnelling aside, half is carried below 40 cm⁻¹ and nine tenths below 258, and the lowest three branches carry 70%. Tunnelling isn't calculated again for the mean values without four-phonon scattering and with one isotope of each element, but is held at 0.29 W/(m K).", "By the fitted force constants, the lowest optical mode at Γ is 75 cm⁻¹, with 52% of its kinetic energy on F (22% on F3 and 16% on F4) and 43% on Co; and the lowest mode of the waves that double the cell, at q = (0, 0, 1/2), is 43 cm⁻¹, with 61% of its kinetic energy on F (18% on F3 and 15% on F2) and 31% on Co. A mode can be low because its atoms are heavy, so these shares needn't show which atom is held most loosely.", "At 300 K its phonons are strongly damped. Heat then also shifts their frequencies, which is left out, and can change the value by a third or more. The widths and the four-phonon share may be too high, and the conductivity too low, since the crystal has stiff bonds, with phonons up to 1334 cm⁻¹, and where such bonds swing, as in a molecular ion, this method can overstate four-phonon scattering.", "A separate calculation of its harmonic spectrum, by frozen waves, found no imaginary mode at its own wavevectors.", "The remaining notes are on the crystal's structure and ground state.", "Started from a learned potential's guess instead, DFT relaxes the crystal into another form, with space group C2/c and 10.73 Å³ per atom, which is 33 meV per atom lower, and which the energy above the hull doesn't count.", "The magnetic order is undecided, since the lowest states are too close to rank with confidence.", "The gap depends on the order: in r²SCAN+U+rVV10 and on the same k-points, another state, with opposed spins and no net moment, has a gap that is 0.06 eV wider."]}, "run_times": {"this_property": ["Drawing of randomly displaced supercells: 2 s on 4 vCPUs (Intel Xeon).", "r²SCAN+U+rVV10 single point, 74 runs (spin-polarised): from 14 s (66 atoms, 4 k-points) to 6.9 min (110 atoms, 4 k-points) on 16 vCPUs (AMD EPYC), summing to 55 min.", "PBEsol+U single point, 4 runs (22 atoms, spin-polarised): from 11 s (18 k-points, light settings) to 15 s (45 k-points) on 4 vCPUs (AMD EPYC), summing to 51 s.", "PBEsol+U search for the lowest filling of the orbitals, 2 runs (22 atoms, spin-polarised, light settings): 11 s (8 k-points) and 96 s (16 k-points) on 4 vCPUs (AMD EPYC).", "PBEsol+U relaxation, 3 runs (22 atoms, spin-polarised): from 10 s (3×3×3 k-mesh, 2 steps) to 20 s (45 k-points, 13 steps) on 16 vCPUs (AMD EPYC), summing to 48 s.", "PBEsol+U single point with band energies, 2 runs (22 atoms, 5×5×5 k-mesh, spin-polarised): 15 s (bands at 10 k-points) and 19 s (bands at 69 k-points) on 16 vCPUs (AMD EPYC).", "PBEsol+U DFPT permittivity and Born charges with their ground state (22 atoms, 3×3×3 k-mesh, spin-polarised): 2.5 min on 16 vCPUs (AMD EPYC).", "phono3py and FourPhonon, phonon Boltzmann transport with three-phonon scattering and randomly sampled four-phonon processes, after a fit of force constants to given forces (22 atoms, 350 three-phonon q-points): 8.2 min on 16 vCPUs (AMD EPYC).", "Together these used 18 vCPU-hours."]}}